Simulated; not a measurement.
{"material": "amorphous SiO₂/largely crystalline HfO₂ with an oxide layer of 75% Pa and 25% Nb", "family": "dipole layers between amorphous silica and largely crystalline hafnia", "design": {"dopant": "Nb", "codopant": "Pa", "share": 75}, "added_cations_1e14_per_cm2": {"Nb": 1.81, "Pa": 5.44}, "method": "Learned potentials made this structure. NEP89 quenched the two films, and PET-MAD relaxed them, and then, with every mass set to 25 u, melted the middle of the stack at 5000 K, held it at 3200 K for 4.5 ps, cooled it to 1400 K in 9 ps and then to 100 K, and relaxed it. r²SCAN at 500 eV (PAW, Γ point, dipole correction) then relaxed it for up to 12 steps, towards 0.12 eV/Å. Atoms tagged 0 stayed where the potentials put them, and those tagged 2 moved as one body. The undoped stacks' and crystalline oxides' values were calculated beforehand in the DFT code, with the same PAW files. A threshold shift is the vacuum step of a blank, which is the same stack with a layer of HfO₂, less this stack's.", "check_against_measurements": "This method missed its check: for six elements, differences between mean shifts were 0.32 V off, where 0.25 was allowed and predicting no change gives 0.44. That supports a large change's direction, and not its size. The other quantities are unchecked. No measured shift was compared for Nb. No measured shift was compared for Pa.", "limits": "There is no silicon channel, gate metal or fixed charge, and the layer was put at the interface by hand. The potentials have no explicit long-range electrostatics. PET-MAD's energies favour large dipoles more than r²SCAN's do, so it probably exaggerates differences between layers. The slab's free faces can set its gap. The melt's height is fixed by an assumed volume for each oxide, which the added thickness mostly repeats.", "note": "This is one small glass. Its step scatters from glass to glass by 0.6 to 1.2 V, depending on the layer, so only the mean of many is a prediction. A state's shares are as the DFT code divides it among the atoms, and another division would give other shares.", "zero_of_the_shifts": "The blank only adds HfO₂ to HfO₂, which should shift nothing, yet its vacuum step lies 0.26 ± 0.05 V from that of the stack with no layer, for an unknown cause. So the zero of these shifts is unsure by about that much, and those from the blank were mostly more negative than the measured ones. This layer's mean shift is negative from the blank and positive from the stack with no layer, so the calculation doesn't show which way it moves a threshold.", "threshold_shift_of_all_cells_V": {"mean": -0.155, "standard_error": 0.06, "cells": 128, "mean_from_the_stack_with_no_layer": 0.11}, "r2SCAN": {"vacuum_step_hafnia_less_silica_eV": -1.288, "slab_gap_eV": 2.819, "highest_filled_state_shares": {"O": 0.72, "Si": 0.01, "Hf": 0.0, "Pa": 0.27, "Nb": 0.0}, "lowest_empty_state_shares": {"O": 0.12, "Si": 0.0, "Hf": 0.03, "Pa": 0.85, "Nb": 0.0}, "threshold_shift_V": -0.107, "largest_force_left_eV_per_angstrom": 0.101, "dopants": {"Nb": {"effective_coordination_number": 4.3, "oxygen_bond_angstrom": 1.897, "share_of_its_oxygens_on_Si": 0.2, "share_of_its_oxygens_on_Hf": 0.6}, "Pa": {"effective_coordination_number": 5.12, "oxygen_bond_angstrom": 2.15, "share_of_its_oxygens_on_Si": 0.2, "share_of_its_oxygens_on_Hf": 0.67}}, "Si_O_Si_bridges": 41, "oxygens_on_one_Si": 14, "O_O_bonds": 0}, "structure_from_the_learned_potentials": {"cell_angstrom": [10.5, 10.5, 30.0], "elements": "O O Si O Si O O O O O Si Si O O O O O O O Si O O Si O O O O O Si O O O O Si O Si O Si O O Si O O O Si O O O Si O Si Si Si Si Si O O O O O O O O O Si Si Si Si O Si O Si O O O Hf O O O O O O O Hf Hf O O O O O Hf Hf O O O O O O Hf Hf O O Hf O Hf O O Hf Hf O Hf Hf O O Hf O Hf O O Hf O O O O O O Hf O Hf O O Hf O O O Hf O Hf Hf O O Hf Hf O O O O O O O Pa O O Pa O O O Pa O Nb Nb O Pa O O O O O O Pa O Pa", "tags": "1110110010000111110001001100101010111010100110110100000000110000011111112122121211122221112122111121111112211221122212222121222211221112112221121111111111111111111111111111", "positions_angstrom": [[8.675, 2.011, 13.779], [1.657, 3.444, 12.126], [2.338, 0.402, 9.569], [2.556, 7.418, 8.827], [9.183, 1.198, 12.481], [0.749, 7.886, 16.642], [2.048, 0.667, 8.0], [3.734, 3.728, 6.067], [1.523, 9.568, 9.95], [0.396, 8.59, 7.783], [4.088, 7.032, 8.477], [5.14, 9.681, 6.948], [4.251, 5.845, 7.39], [4.683, 10.233, 15.175], [0.278, 1.182, 12.563], [10.262, 4.701, 9.68], [0.102, 7.365, 9.954], [0.857, 5.832, 11.852], [7.866, 5.01, 7.678], [4.957, 4.532, 6.751], [5.914, 10.472, 8.15], [8.246, 10.482, 9.388], [1.022, 4.642, 8.641], [4.654, 8.32, 7.687], [6.285, 1.414, 10.414], [6.112, 9.249, 10.333], [7.579, 8.41, 7.978], [7.849, 2.363, 8.417], [4.087, 7.34, 18.12], [9.134, 9.117, 5.906], [8.555, 10.207, 12.555], [1.551, 3.405, 7.729], [7.109, 4.253, 10.079], [1.189, 8.236, 9.131], [5.16, 10.498, 12.371], [10.185, 6.014, 10.699], [4.414, 7.304, 14.078], [7.139, 3.821, 8.497], [3.459, 5.285, 12.221], [9.204, 5.132, 5.535], [2.089, 4.826, 11.431], [6.347, 9.361, 5.872], [3.873, 10.435, 6.275], [2.233, 4.833, 9.793], [5.3, 0.176, 10.794], [7.524, 7.031, 5.791], [7.649, 4.076, 12.709], [7.709, 3.857, 15.408], [2.306, 0.413, 6.417], [1.705, 1.628, 10.38], [7.704, 5.474, 6.129], [7.001, 9.549, 8.973], [0.225, 5.644, 5.922], [2.143, 3.384, 6.187], [7.676, 8.526, 6.353], [5.615, 3.677, 7.968], [6.231, 4.824, 5.723], [2.024, 1.841, 5.683], [4.895, 6.704, 9.794], [8.776, 1.906, 11.055], [0.423, 7.21, 5.466], [0.58, 5.734, 7.516], [1.295, 9.807, 5.751], [1.266, 4.502, 5.358], [0.193, 8.676, 6.191], [7.481, 3.09, 13.979], [7.418, 5.05, 11.462], [7.815, 1.488, 9.827], [6.255, 6.052, 11.967], [8.575, 8.915, 13.542], [2.834, 1.163, 12.762], [1.628, 1.832, 11.99], [9.146, 6.908, 22.808], [1.858, 9.039, 18.622], [7.396, 9.661, 24.581], [5.649, 8.372, 24.201], [2.145, 1.156, 19.45], [2.151, 4.388, 22.618], [7.926, 6.064, 16.838], [3.9, 1.978, 24.64], [7.379, 8.453, 20.175], [9.712, 7.874, 13.038], [4.08, 3.261, 20.118], [9.152, 3.13, 24.206], [0.398, 0.544, 23.107], [5.654, 4.38, 22.621], [0.402, 1.978, 24.635], [0.118, 5.459, 17.692], [5.479, 2.996, 17.63], [6.321, 5.382, 18.881], [9.147, 8.373, 24.2], [9.139, 9.622, 20.404], [3.894, 9.662, 24.575], [7.398, 7.221, 24.628], [3.852, 10.359, 21.008], [2.79, 1.062, 16.998], [5.402, 0.63, 18.985], [8.257, 3.724, 17.96], [7.398, 5.789, 23.101], [2.081, 9.633, 16.595], [7.374, 0.332, 20.936], [0.703, 5.502, 20.603], [7.261, 7.262, 18.518], [7.018, 8.738, 17.025], [0.428, 7.357, 18.651], [3.895, 7.223, 24.627], [3.898, 4.418, 24.573], [1.901, 9.879, 20.471], [3.879, 1.984, 18.502], [0.394, 9.664, 24.572], [3.896, 5.792, 23.101], [5.668, 4.486, 20.558], [7.38, 5.583, 21.1], [7.402, 1.976, 24.642], [3.899, 0.544, 23.113], [0.4, 4.419, 24.569], [2.503, 4.799, 19.993], [5.652, 9.631, 22.623], [2.149, 6.911, 22.803], [5.652, 3.127, 24.208], [2.151, 1.659, 22.819], [0.252, 0.356, 21.03], [5.648, 6.905, 22.811], [4.02, 5.682, 20.97], [2.146, 9.634, 22.617], [9.15, 4.384, 22.618], [2.151, 3.13, 24.204], [5.651, 1.655, 22.826], [4.459, 1.204, 13.868], [10.309, 2.979, 19.736], [9.149, 1.659, 22.822], [7.4, 0.542, 23.114], [1.875, 9.063, 14.653], [9.133, 0.561, 18.847], [2.281, 5.733, 14.927], [2.147, 8.375, 24.197], [7.158, 3.044, 20.326], [5.692, 9.69, 20.464], [0.397, 5.794, 23.096], [7.403, 4.417, 24.576], [9.142, 9.634, 22.621], [6.359, 4.71, 16.85], [8.896, 9.92, 16.874], [0.399, 7.223, 24.623], [8.699, 6.01, 11.251], [0.316, 8.366, 20.472], [5.262, 6.615, 17.179], [2.338, 3.532, 18.33], [2.82, 6.43, 18.682], [3.902, 0.257, 9.979], [7.308, 1.825, 18.592], [3.067, 8.187, 11.782], [9.004, 6.432, 19.308], [9.084, 4.553, 20.202], [3.697, 8.402, 16.931], [0.298, 0.186, 16.803], [9.271, 8.591, 18.358], [5.572, 8.328, 15.408], [7.593, 0.93, 16.773], [3.72, 4.868, 14.207], [9.488, 4.749, 16.431], [9.168, 9.247, 15.03], [4.766, 7.47, 11.826], [5.296, 5.041, 15.174], [7.044, 8.381, 13.764], [6.06, 2.348, 13.917], [10.002, 5.669, 14.895], [5.004, 8.08, 19.258], [10.378, 3.05, 16.412], [0.743, 2.004, 18.02], [3.51, 3.098, 14.444], [0.749, 7.37, 14.474]]}, "structure_after_r2SCAN": {"cell_angstrom": [10.5, 10.5, 30.0], "elements": "O O Si O Si O O O O O Si Si O O O O O O O Si O O Si O O O O O Si O O O O Si O Si O Si O O Si O O O Si O O O Si O Si Si Si Si Si O O O O O O O O O Si Si Si Si O Si O Si O O O Hf O O O O O O O Hf Hf O O O O O Hf Hf O O O O O O Hf Hf O O Hf O Hf O O Hf Hf O Hf Hf O O Hf O Hf O O Hf O O O O O O Hf O Hf O O Hf O O O Hf O Hf Hf O O Hf Hf O O O O O O O Pa O O Pa O O O Pa O Nb Nb O Pa O O O O O O Pa O Pa", "tags": "1110110010000111110001001100101010111010100110110100000000110000011111112122121211122221112122111121111112211221122212222121222211221112112221121111111111111111111111111111", "positions_angstrom": [[8.64, 1.933, 13.766], [1.664, 3.451, 12.107], [2.324, 0.403, 9.566], [2.556, 7.418, 8.827], [9.192, 1.182, 12.449], [0.788, 7.863, 16.527], [2.048, 0.667, 8.0], [3.734, 3.728, 6.067], [1.518, 9.568, 9.956], [0.396, 8.59, 7.783], [4.088, 7.032, 8.477], [5.14, 9.681, 6.948], [4.251, 5.845, 7.39], [4.633, 10.213, 15.133], [0.285, 1.19, 12.571], [10.262, 4.683, 9.681], [0.105, 7.354, 9.947], [0.843, 5.821, 11.848], [7.866, 5.01, 7.678], [4.957, 4.532, 6.751], [5.914, 10.472, 8.15], [8.244, 10.479, 9.39], [1.022, 4.642, 8.641], [4.654, 8.32, 7.687], [6.293, 1.416, 10.409], [6.099, 9.253, 10.327], [7.579, 8.41, 7.978], [7.849, 2.363, 8.417], [4.106, 7.32, 18.041], [9.134, 9.117, 5.906], [8.576, 10.184, 12.482], [1.551, 3.405, 7.729], [7.1, 4.23, 10.078], [1.189, 8.236, 9.131], [5.165, 10.497, 12.351], [10.174, 6.005, 10.686], [4.5, 7.26, 14.065], [7.139, 3.821, 8.497], [3.473, 5.282, 12.191], [9.204, 5.132, 5.535], [2.094, 4.836, 11.415], [6.347, 9.361, 5.872], [3.873, 10.435, 6.275], [2.233, 4.847, 9.782], [5.292, 0.193, 10.773], [7.524, 7.031, 5.791], [7.732, 4.029, 12.672], [7.723, 3.841, 15.352], [2.306, 0.413, 6.417], [1.678, 1.635, 10.358], [7.704, 5.474, 6.129], [7.001, 9.549, 8.973], [0.225, 5.644, 5.922], [2.143, 3.384, 6.187], [7.676, 8.526, 6.353], [5.615, 3.677, 7.968], [6.231, 4.824, 5.723], [2.024, 1.841, 5.683], [4.905, 6.705, 9.792], [8.798, 1.908, 11.036], [0.423, 7.21, 5.466], [0.58, 5.734, 7.516], [1.295, 9.807, 5.751], [1.266, 4.502, 5.358], [0.193, 8.676, 6.191], [7.484, 3.055, 13.935], [7.422, 5.02, 11.456], [7.824, 1.489, 9.819], [6.232, 5.956, 12.002], [8.572, 8.888, 13.457], [2.842, 1.152, 12.702], [1.622, 1.84, 11.966], [9.172, 6.908, 22.673], [1.864, 9.033, 18.514], [7.422, 9.66, 24.447], [5.675, 8.372, 24.067], [2.172, 1.162, 19.339], [2.176, 4.388, 22.483], [7.919, 6.056, 16.761], [3.926, 1.978, 24.506], [7.416, 8.464, 20.071], [9.69, 7.835, 12.938], [4.094, 3.218, 20.041], [9.178, 3.129, 24.071], [0.424, 0.544, 22.973], [5.68, 4.38, 22.486], [0.428, 1.978, 24.5], [0.116, 5.431, 17.651], [5.542, 2.968, 17.598], [6.295, 5.398, 18.78], [9.173, 8.372, 24.066], [9.179, 9.614, 20.282], [3.919, 9.662, 24.441], [7.423, 7.22, 24.494], [3.884, 10.372, 20.864], [2.799, 1.069, 16.916], [5.462, 0.604, 18.853], [8.259, 3.734, 17.887], [7.424, 5.789, 22.967], [2.105, 9.62, 16.48], [7.399, 0.352, 20.775], [0.711, 5.49, 20.502], [7.278, 7.249, 18.442], [7.052, 8.728, 16.932], [0.449, 7.347, 18.552], [3.921, 7.222, 24.493], [3.924, 4.417, 24.439], [1.928, 9.889, 20.348], [3.93, 1.944, 18.43], [0.42, 9.663, 24.438], [3.922, 5.791, 22.967], [5.692, 4.452, 20.435], [7.398, 5.569, 20.966], [7.428, 1.976, 24.508], [3.925, 0.544, 22.979], [0.426, 4.419, 24.434], [2.514, 4.759, 19.904], [5.678, 9.63, 22.488], [2.175, 6.91, 22.669], [5.678, 3.126, 24.074], [2.177, 1.658, 22.685], [0.277, 0.36, 20.895], [5.674, 6.904, 22.677], [4.034, 5.653, 20.838], [2.172, 9.634, 22.483], [9.176, 4.383, 22.484], [2.177, 3.13, 24.069], [5.677, 1.655, 22.692], [4.441, 1.199, 13.835], [10.311, 2.978, 19.54], [9.175, 1.658, 22.687], [7.426, 0.541, 22.98], [1.868, 9.05, 14.556], [9.169, 0.542, 18.715], [2.265, 5.751, 14.821], [2.173, 8.374, 24.062], [7.234, 3.068, 20.217], [5.722, 9.683, 20.349], [0.423, 5.793, 22.961], [7.429, 4.416, 24.442], [9.168, 9.633, 22.487], [6.364, 4.693, 16.772], [8.935, 9.904, 16.766], [0.424, 7.223, 24.489], [8.674, 6.013, 11.206], [0.338, 8.361, 20.366], [5.274, 6.629, 17.054], [2.38, 3.509, 18.222], [2.846, 6.403, 18.577], [3.895, 0.276, 9.967], [7.37, 1.796, 18.512], [3.124, 8.1, 11.706], [9.02, 6.44, 19.227], [9.118, 4.561, 20.091], [3.725, 8.414, 16.878], [0.33, 0.181, 16.684], [9.307, 8.576, 18.244], [5.578, 8.322, 15.386], [7.639, 0.918, 16.679], [3.694, 4.829, 14.15], [9.479, 4.742, 16.371], [9.216, 9.173, 14.939], [4.86, 7.492, 11.793], [5.259, 4.942, 15.134], [7.029, 8.4, 13.697], [6.036, 2.362, 13.872], [9.973, 5.722, 14.864], [5.04, 8.047, 19.173], [10.397, 3.063, 16.303], [0.809, 2.004, 17.867], [3.443, 3.065, 14.41], [0.731, 7.37, 14.373]]}, "run_times": ["melt and quench of 2 cells with the learned potential PET-MAD, 64 runs (172 atoms): 2,257 to 5,533 s each on 4 vCPUs (AMD EPYC, Intel Xeon).", "r²SCAN relaxation, 128 runs (172 atoms): 308 to 2,374 s each on 16 vCPUs (AMD EPYC, Intel Xeon).", "HSE06 single point, 4 runs (172 atoms): 555 to 691 s each on 16 vCPUs (AMD EPYC)."]}